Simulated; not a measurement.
{"formula": "C20H18N8NiS4", "space_group": "P-1", "property": "orbital make-up of the electronic states", "method": {"name": "r²SCAN+rVV10, with Löwdin's projections of the states", "program": "our DFT code", "known_error": "In our tests on 61 crystals, our DFT code and VASP agreed within 0.05 eV on a centre and 1 point on a share nine times in ten, but another choice of orbitals often changes a share by 10 to 60% of itself, and typically moves a centre by 0.1 eV, or by 0.3 for an early metal's d and 0.7 for a metal's p."}, "notes": ["Our DFT code projects the states on free atoms' orbitals, made orthogonal by Löwdin's method, and our own script averages over energy, so counts and shares are approximate.", "A shell's centre is the mean energy of the middle 80% of its filled states, over all its element's atoms, and its marks are the means around their 10% and 90% points. Its count includes its share of the bonds, so a formally empty shell has one too.", "What a shell has below the lowest energy that is counted, as in the 2s bands of N, O and F, is left out, so its count can be short.", "Energies are from the valence-band top, and states are counted down to −12 eV. A shell may have gaps between its marks, so its centre is a mean and needn't be a level. Weight in a distant band can pull a mark far out, and the centre too.", "The shares of the highest filled and the lowest empty state are means over any states that are degenerate with them. Those within 0.3 eV can differ, since a flatter band nearby can outweigh that state.", "The rest of the states lies in shells that aren't named, such as most elements' outer s, or in no orbital, as between the atoms. Most metals' empty p shells aren't projected on, so their neighbours' counts and shares take in part of that weight."], "caution": "The crystal's structure or ground state is in some doubt; see the notes after the results.", "values": {"filled_shells": {"Ni 3d": {"electrons_per_atom": 8.7, "centre_eV": -1.9, "lower_mark_eV": -4.2, "upper_mark_eV": -0.6}, "C 2p": {"electrons_per_atom": 2.5, "centre_eV": -6.22, "lower_mark_eV": -9.8, "upper_mark_eV": -3.2}, "N 2p": {"electrons_per_atom": 3.3, "centre_eV": -5.85, "lower_mark_eV": -9.8, "upper_mark_eV": -2.8}, "H 1s": {"electrons_per_atom": 0.6, "centre_eV": -7.18, "lower_mark_eV": -9.8, "upper_mark_eV": -4.9}, "S 3p": {"electrons_per_atom": 4.3, "centre_eV": -3.51, "lower_mark_eV": -6.9, "upper_mark_eV": -1.2}}, "shares_within_0.3_eV_of_the_valence_band_top_percent": {"S 3p": 49, "Ni 3d": 35, "C 2p": 10, "N 2p": 5, "the rest": 2}, "shares_within_0.3_eV_of_the_conduction_band_bottom_percent": {"C 2p": 34, "S 3p": 25, "N 2p": 18, "Ni 3d": 16, "H 1s": 1, "the rest": 6}, "shares_of_the_highest_filled_state_percent": {"S 3p": 49, "Ni 3d": 34, "C 2p": 10, "N 2p": 4, "the rest": 1}, "shares_of_the_lowest_empty_state_percent": {"S 3p": 29, "C 2p": 28, "Ni 3d": 21, "N 2p": 16, "the rest": 6}}, "structure": {"cell": {"a": 7.307, "b": 9.104, "c": 9.481, "alpha": 92.6, "beta": 106.2, "gamma": 108.43}, "sites": [["Ni", "1a", 0, 0, 0], ["C", "2i", 0.0907, 0.1457, 0.3211], ["C", "2i", 0.1165, 0.2568, 0.4392], ["C", "2i", 0.1557, 0.0195, 0.339], ["C", "2i", 0.2509, 0.9873, 0.4785], ["C", "2i", 0.2617, 0.5106, 0.0191], ["C", "2i", 0.2686, 0.5252, 0.8769], ["C", "2i", 0.3614, 0.6182, 0.2886], ["C", "2i", 0.3728, 0.6346, 0.135], ["C", "2i", 0.4929, 0.7719, 0.0999], ["C", "2i", 0.4978, 0.7825, 0.9564], ["N", "2i", 0.1334, 0.3529, 0.5315], ["N", "2i", 0.3301, 0.9564, 0.5916], ["N", "2i", 0.3855, 0.6606, 0.8478], ["N", "2i", 0.3994, 0.6742, 0.7055], ["H", "2i", 0.1671, 0.4003, 0.0394], ["H", "2i", 0.1843, 0.4329, 0.7834], ["H", "2i", 0.2032, 0.578, 0.2874], ["H", "2i", 0.2878, 0.5812, 0.6342], ["H", "2i", 0.4424, 0.7287, 0.3628], ["H", "2i", 0.4097, 0.1148, 0.0768], ["H", "2i", 0.416, 0.1273, 0.8158], ["H", "2i", 0.3834, 0.7779, 0.6772], ["H", "2i", 0.4249, 0.5297, 0.3327], ["S", "2i", 0.0326, 0.8278, 0.8552], ["S", "2i", 0.1208, 0.8922, 0.1844]], "relaxed_in": "r²SCAN+rVV10", "starting_structure": "a measured one from the Crystallography Open Database"}, "ground_state": {"method": "r²SCAN+rVV10", "program": "our DFT code", "energy_above_hull_meV_per_atom": 283, "magnetic_order": "none"}, "notes_on_the_results": {"notes": ["The remaining notes are on the crystal's structure and ground state.", "Its volume ends 7% smaller than in the measured structure from which it began. The calculation leaves out thermal and zero-point expansion.", "In our tests on crystals of molecules, so narrow a gap in r²SCAN+rVV10 was typically 40 to 50% narrower than HSE06's."]}, "run_times": {"this_property": ["Our DFT code, r²SCAN+rVV10 single point with density of states (51 atoms, 36 k-points, 378-point k-mesh for the density of states): 2.1 min on 16 vCPUs (AMD EPYC)."]}}